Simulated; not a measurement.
{"material": "amorphous P₀.₈Mg₀.₂O₂.₂ on monolayer MoS₂", "family": "amorphous insulators on monolayer channels", "design": {"channel": "MoS2", "host": "P", "guest": "Mg", "share": 0.2, "nitrogen": 0}, "what": "one periodic stack of amorphous P₀.₈Mg₀.₂O₂.₂ and monolayer MoS₂, with two interfaces", "formula": "Mg8Mo12H8O92P32S24", "method": "A stack is periodic, with one perfect trigonal prismatic sheet of 12 formula units between the two faces of a film of the insulator. The film was melted and quenched alone by the learned potential PET-MAD, with every mass set to 25 u, and four hydrogens on each face, which extra anions balance (two H₂O in an oxide). Restraints kept it within 21 Å, the anions apart, and each hydrogen on an anion near its face. That potential, with D3's dispersion, laid the sheet on the film and set the stack's height. Then r²SCAN+rVV10 relaxed its atoms for up to about eight steps at Γ, and r²SCAN at one other k-point lined up the sheet and the film's middle by the potentials at their atoms. The insulator's edges are medians over 5 cells of the glass alone, which PET-MAD quenched and r²SCAN relaxed. They are from PBE0 with 1/ε∞ of exact exchange, in one snapshot of PET-MAD's zero-point and 300 K vibrations. The sheet is cut from the 2H crystal, as r²SCAN+rVV10 relaxes that. Its edges are the free sheet's in HSE06, each moved as spin–orbit coupling moves r²SCAN's. The code is our DFT code, but for the crystal, the spin–orbit shifts and the glass's ε∞, which are VASP's.", "check_against_measurements": {"summary": "This method failed its check, against 20 barriers for holes by photoemission on MoS₂ and WS₂ of one or more layers. A change of insulator was 1.31 eV off (root mean square), where 0.5 was allowed and predicting no change gives 1.28. The values were 1.0 eV off, and the worst, one each of TiO₂ and ZnO, 2.5 eV. Three changes of channel on silica were 0.95 eV off, against 0.57. Six conduction edges by internal photoemission were from 0.4 eV too low to 1.4 eV too high. These figures are from before hydrogen was tethered to the anions in the melt. The channel's gap, which the barrier for electrons subtracts, is unchecked, as are the density, the permittivity and the bonds.", "properties": {}}, "caveats": ["The barriers rest on the dipoles of the film's faces, which the potential and the assumed amount of hydrogen set, and the standard errors leave that out. The potential feels no long-range field, and nothing keeps a film unpolarised. So a stack's barriers are for the film's middle, between faces whose own can differ by 2 eV. An insulator that is grown on a sheet may meet it quite differently, and its screening of the sheet's gap isn't included.", "A stack has a gap if r²SCAN gives it over 0.3 eV at its one k-point. The others are averaged in, and the mean is unsound if they are the majority.", "By our own rule, a cell is partly crystallised if its cations' strongest Bragg peak is over half a perfect crystal's. Glassy ones have 0.15 to 0.4 of it, and some lie between.", "The hybrid's gaps of these glasses can miss those of real films by about 2 eV either way. Silica's is 9.9 eV against a measured 8.9 (Afanas'ev and Stesmans, 2000).", "The quick quench leaves defects in some films, such as molecules of water, or silicon with under four anions."], "this_stack": {"electron_barrier_ev": 4.664, "hole_barrier_ev": 2.42, "r2scan_gap_at_one_k_point_ev": 0.034}, "mean_of_all_stacks": {"electron_barrier_ev": 2.869, "hole_barrier_ev": 4.214, "percent_with_a_gap": 75.0}, "partly_crystallised": false, "strongest_bragg_peak_of_the_cations": 0.237, "closest_pair_across_without_hydrogen": {"atoms": "S–O", "angstrom": 2.74}, "hydrogens_on_no_anion": 0, "oxygens_with_two_or_more_hydrogens": 2, "quench_ps": 15.3, "structure_from_learned_potential": {"lattice_angstrom": [[11.0, 0.0, 0.0], [-5.5, 9.526, 0.0], [0.0, 0.0, 27.809]], "sites_fractional": [["Mo", 0.1541, 0.656, 0.0633], ["S", 0.8188, 0.3221, 0.008], ["S", 0.8184, 0.3201, 0.1191], ["Mo", 0.3204, 0.9901, 0.064], ["S", 0.9853, 0.6563, 0.0087], ["S", 0.9878, 0.655, 0.1202], ["Mo", 0.1532, 0.1555, 0.065], ["S", 0.8177, 0.8214, 0.0109], ["S", 0.8199, 0.8222, 0.1222], ["Mo", 0.3215, 0.4886, 0.0633], ["S", 0.9862, 0.153, 0.0088], ["S", 0.9877, 0.1579, 0.121], ["Mo", 0.4866, 0.8225, 0.064], ["S", 0.154, 0.4884, 0.0072], ["S", 0.1558, 0.4891, 0.1178], ["Mo", 0.4861, 0.3213, 0.0651], ["S", 0.1514, 0.9889, 0.009], ["S", 0.1543, 0.9898, 0.1209], ["Mo", 0.6524, 0.6546, 0.0661], ["S", 0.32, 0.3198, 0.0087], ["S", 0.3199, 0.3234, 0.1206], ["Mo", 0.8201, 0.9891, 0.066], ["S", 0.4893, 0.6563, 0.0084], ["S", 0.4845, 0.6558, 0.1206], ["Mo", 0.652, 0.1551, 0.064], ["S", 0.3208, 0.8237, 0.0076], ["S", 0.3198, 0.823, 0.1189], ["Mo", 0.8191, 0.4881, 0.0646], ["S", 0.4873, 0.1572, 0.0085], ["S", 0.4865, 0.1552, 0.1205], ["Mo", 0.9862, 0.8225, 0.0655], ["S", 0.6515, 0.4881, 0.0097], ["S", 0.6535, 0.4877, 0.1215], ["Mo", 0.9864, 0.3212, 0.0634], ["S", 0.6551, 0.9894, 0.0088], ["S", 0.6517, 0.9892, 0.1206], ["O", 0.285, 0.8276, 0.5944], ["O", 0.1307, 0.6094, 0.8864], ["P", 0.0036, 0.8544, 0.8676], ["O", 0.51, 0.726, 0.7245], ["P", 0.6852, 0.2049, 0.474], ["O", 0.5815, 0.2639, 0.8674], ["O", 0.3527, 0.5053, 0.3105], ["O", 0.422, 0.6284, 0.8586], ["O", 0.9988, 0.186, 0.7699], ["O", 0.3472, 0.1155, 0.9034], ["P", 0.6806, 0.6333, 0.2704], ["O", 0.2745, 0.0613, 0.2997], ["O", 0.4127, 0.344, 0.4736], ["O", 0.8893, 0.6559, 0.4899], ["Mg", 0.5038, 0.9282, 0.5844], ["P", 0.9534, 0.2937, 0.7829], ["O", 0.1434, 0.6039, 0.5482], ["O", 0.1205, 0.068, 0.7195], ["P", 0.1556, 0.7494, 0.5659], ["O", 0.1801, 0.5739, 0.3436], ["O", 0.1313, 0.8578, 0.6905], ["P", 0.6137, 0.818, 0.7663], ["O", 0.9352, 0.7786, 0.7495], ["P", 0.4453, 0.4808, 0.4415], ["O", 0.7946, 0.7816, 0.561], ["O", 0.0902, 0.9913, 0.5312], ["O", 0.6322, 0.4488, 0.5334], ["P", 0.9123, 0.7452, 0.4471], ["O", 0.9541, 0.0431, 0.5807], ["O", 0.367, 0.9565, 0.2293], ["O", 0.8935, 0.9499, 0.2236], ["O", 0.8783, 0.497, 0.3359], ["O", 0.0315, 0.521, 0.4318], ["P", 0.4169, 0.77, 0.691], ["O", 0.2484, 0.3434, 0.8526], ["O", 0.0207, 0.3775, 0.8278], ["P", 0.1767, 0.9527, 0.4924], ["Mg", 0.9505, 0.9744, 0.7658], ["P", 0.8639, 0.4978, 0.2833], ["O", 0.8827, 0.4559, 0.56], ["O", 0.7578, 0.9087, 0.7482], ["O", 0.4742, 0.3197, 0.6228], ["P", 0.1069, 0.5559, 0.2293], ["O", 0.1514, 0.8332, 0.3458], ["O", 0.394, 0.8738, 0.7183], ["P", 0.4797, 0.5624, 0.3458], ["O", 0.6963, 0.9436, 0.5823], ["P", 0.1895, 0.463, 0.3168], ["O", 0.4792, 0.8997, 0.515], ["O", 0.6149, 0.8554, 0.4523], ["O", 0.1167, 0.0441, 0.3659], ["O", 0.0017, 0.9545, 0.8325], ["P", 0.1199, 0.0781, 0.5793], ["P", 0.4156, 0.1691, 0.6165], ["O", 0.8977, 0.8298, 0.9124], ["O", 0.0205, 0.7256, 0.5869], ["O", 0.362, 0.2052, 0.8188], ["O", 0.1781, 0.2402, 0.5728], ["O", 0.0429, 0.369, 0.5907], ["O", 0.6563, 0.6639, 0.8827], ["O", 0.1797, 0.8515, 0.7801], ["O", 0.5925, 0.0694, 0.4445], ["O", 0.3785, 0.8314, 0.429], ["O", 0.2631, 0.6201, 0.695], ["P", 0.0117, 0.4514, 0.5509], ["P", 0.4961, 0.9026, 0.4619], ["O", 0.5875, 0.5377, 0.3151], ["O", 0.4987, 0.0986, 0.609], ["P", 0.898, 0.9344, 0.2763], ["O", 0.8292, 0.9814, 0.5045], ["Mg", 0.213, 0.5096, 0.8473], ["O", 0.8014, 0.3651, 0.2546], ["O", 0.0191, 0.3761, 0.5044], ["O", 0.8097, 0.2603, 0.7723], ["O", 0.1772, 0.822, 0.514], ["P", 0.1855, 0.3658, 0.6063], ["O", 0.0166, 0.8967, 0.29], ["Mg", 0.3679, 0.8708, 0.7877], ["O", 0.7936, 0.5865, 0.2653], ["P", 0.0711, 0.7842, 0.742], ["O", 0.0852, 0.0023, 0.633], ["O", 0.3272, 0.0987, 0.6706], ["O", 0.6, 0.6114, 0.2264], ["O", 0.0538, 0.6319, 0.73], ["Mg", 0.0568, 0.6407, 0.3733], ["O", 0.8508, 0.0293, 0.4157], ["O", 0.4728, 0.7963, 0.6425], ["P", 0.7762, 0.9227, 0.4526], ["O", 0.0218, 0.6032, 0.2626], ["O", 0.5033, 0.4594, 0.8309], ["O", 0.7975, 0.7936, 0.4476], ["P", 0.7966, 0.6595, 0.9021], ["O", 0.6979, 0.1904, 0.5253], ["P", 0.8069, 0.9232, 0.5602], ["O", 0.0527, 0.2975, 0.4241], ["P", 0.1705, 0.0125, 0.6786], ["O", 0.1511, 0.3027, 0.6559], ["O", 0.0589, 0.8916, 0.453], ["O", 0.0719, 0.4169, 0.7372], ["O", 0.6205, 0.6937, 0.7965], ["Mg", 0.8266, 0.6124, 0.5561], ["Mg", 0.1579, 0.2714, 0.7216], ["P", 0.5775, 0.4029, 0.4849], ["O", 0.3104, 0.498, 0.5951], ["O", 0.32, 0.3606, 0.7647], ["O", 0.1102, 0.3134, 0.3295], ["P", 0.993, 0.3773, 0.4468], ["O", 0.9929, 0.4387, 0.1975], ["O", 0.4256, 0.0213, 0.8334], ["O", 0.8978, 0.688, 0.8537], ["O", 0.4255, 0.4388, 0.3861], ["P", 0.3441, 0.3391, 0.8159], ["O", 0.7578, 0.7822, 0.2925], ["O", 0.1607, 0.4735, 0.2606], ["O", 0.8231, 0.2817, 0.4435], ["O", 0.3107, 0.0669, 0.4768], ["O", 0.2805, 0.096, 0.582], ["P", 0.4287, 0.1433, 0.8559], ["O", 0.5357, 0.7012, 0.3662], ["P", 0.1422, 0.9582, 0.3299], ["Mg", 0.0079, 0.1432, 0.3696], ["O", 0.9133, 0.6901, 0.3992], ["O", 0.2408, 0.6338, 0.7854], ["O", 0.8971, 0.0365, 0.311], ["O", 0.5476, 0.8759, 0.7984], ["P", 0.1612, 0.578, 0.7389], ["O", 0.6152, 0.3011, 0.4592], ["O", 0.6116, 0.5305, 0.4487], ["O", 0.2224, 0.6769, 0.2047], ["O", 0.1387, 0.8732, 0.8867], ["P", 0.5425, 0.6146, 0.8428], ["O", 0.3841, 0.5621, 0.4586], ["H", 0.4566, 0.9781, 0.2423], ["H", 0.3159, 0.8548, 0.2247], ["H", 0.8986, 0.3878, 0.219], ["H", 0.3005, 0.0155, 0.2745], ["H", 0.0342, 0.5614, 0.8757], ["H", 0.1553, 0.7075, 0.89], ["H", 0.6491, 0.2632, 0.8449], ["H", 0.2586, 0.0188, 0.9013]]}, "structure_after_r2scan": {"lattice_angstrom": [[11.0, 0.0, 0.0], [-5.5, 9.526, 0.0], [0.0, 0.0, 27.809]], "sites_fractional": [["Mo", 0.1424, 0.6102, 0.0643], ["S", 0.8084, 0.2771, 0.0084], ["S", 0.8067, 0.2744, 0.1196], ["Mo", 0.3091, 0.9442, 0.0644], ["S", 0.9751, 0.6111, 0.009], ["S", 0.9762, 0.6104, 0.1206], ["Mo", 0.1414, 0.1097, 0.0654], ["S", 0.8063, 0.7756, 0.0109], ["S", 0.8084, 0.7771, 0.1223], ["Mo", 0.31, 0.4437, 0.0642], ["S", 0.9751, 0.109, 0.0091], ["S", 0.9758, 0.1117, 0.1215], ["Mo", 0.4757, 0.7771, 0.0642], ["S", 0.1426, 0.4436, 0.0081], ["S", 0.1439, 0.4439, 0.1193], ["Mo", 0.4756, 0.2768, 0.065], ["S", 0.1406, 0.9436, 0.0094], ["S", 0.1427, 0.9435, 0.1214], ["Mo", 0.6411, 0.6093, 0.0661], ["S", 0.3085, 0.2754, 0.0089], ["S", 0.3093, 0.2774, 0.1209], ["Mo", 0.8093, 0.9438, 0.0658], ["S", 0.4772, 0.6101, 0.0086], ["S", 0.4738, 0.6103, 0.1209], ["Mo", 0.641, 0.1089, 0.0641], ["S", 0.3087, 0.7769, 0.008], ["S", 0.3101, 0.7783, 0.1193], ["Mo", 0.809, 0.4436, 0.0649], ["S", 0.4751, 0.1106, 0.0085], ["S", 0.4754, 0.1094, 0.1206], ["Mo", 0.9747, 0.7773, 0.0656], ["S", 0.6421, 0.4443, 0.0094], ["S", 0.6421, 0.4425, 0.1216], ["Mo", 0.9754, 0.277, 0.0644], ["S", 0.6435, 0.9431, 0.0086], ["S", 0.6409, 0.9432, 0.1209], ["O", 0.2668, 0.8259, 0.5943], ["O", 0.2019, 0.6649, 0.8912], ["P", 0.0483, 0.9069, 0.8714], ["O", 0.5272, 0.749, 0.7197], ["P", 0.6674, 0.2095, 0.4723], ["O", 0.6426, 0.3036, 0.8472], ["O", 0.3441, 0.5308, 0.3091], ["O", 0.4672, 0.6597, 0.8573], ["O", 0.0121, 0.2122, 0.7761], ["O", 0.4338, 0.185, 0.8999], ["P", 0.6728, 0.6322, 0.2695], ["O", 0.2875, 0.0515, 0.3073], ["O", 0.3983, 0.3499, 0.4699], ["O", 0.8744, 0.6564, 0.4894], ["Mg", 0.4853, 0.9267, 0.5831], ["P", 0.9779, 0.3248, 0.7929], ["O", 0.1231, 0.6044, 0.5472], ["O", 0.1245, 0.0913, 0.7208], ["P", 0.1375, 0.7507, 0.5656], ["O", 0.1467, 0.5581, 0.3442], ["O", 0.1376, 0.8804, 0.6935], ["P", 0.6342, 0.8427, 0.7606], ["O", 0.952, 0.8051, 0.7561], ["P", 0.4325, 0.4893, 0.439], ["O", 0.7771, 0.7835, 0.5586], ["O", 0.0745, 0.9946, 0.5314], ["O", 0.6155, 0.4509, 0.5303], ["P", 0.8974, 0.7471, 0.4471], ["O", 0.937, 0.0403, 0.5824], ["O", 0.3722, 0.9426, 0.236], ["O", 0.8822, 0.9476, 0.2249], ["O", 0.8455, 0.4856, 0.3354], ["O", 0.0109, 0.5204, 0.4337], ["P", 0.421, 0.782, 0.6894], ["O", 0.2905, 0.3733, 0.8538], ["O", 0.0592, 0.4105, 0.8356], ["P", 0.1607, 0.9562, 0.4928], ["Mg", 0.9626, 0.0003, 0.7695], ["P", 0.8346, 0.476, 0.2825], ["O", 0.8632, 0.4541, 0.5617], ["O", 0.7773, 0.9366, 0.7418], ["O", 0.4708, 0.3265, 0.6158], ["P", 0.0817, 0.5403, 0.2303], ["O", 0.1276, 0.8222, 0.3475], ["O", 0.4017, 0.8889, 0.716], ["P", 0.471, 0.5752, 0.3439], ["O", 0.6802, 0.9474, 0.5793], ["P", 0.1761, 0.4597, 0.3176], ["O", 0.459, 0.9013, 0.5127], ["O", 0.6051, 0.8645, 0.4523], ["O", 0.1135, 0.0453, 0.3658], ["O", 0.0253, 0.9927, 0.8354], ["P", 0.1041, 0.0808, 0.5802], ["P", 0.4042, 0.1737, 0.6136], ["O", 0.9318, 0.8636, 0.9151], ["O", 0.0027, 0.7287, 0.586], ["O", 0.3993, 0.236, 0.8142], ["O", 0.1595, 0.2422, 0.5742], ["O", 0.0283, 0.3738, 0.5922], ["O", 0.7102, 0.6989, 0.8722], ["O", 0.2027, 0.884, 0.7821], ["O", 0.5729, 0.0729, 0.4428], ["O", 0.3684, 0.8328, 0.4265], ["O", 0.27, 0.6319, 0.6984], ["P", 0.993, 0.4517, 0.5519], ["P", 0.485, 0.9086, 0.4601], ["O", 0.5711, 0.5405, 0.3128], ["O", 0.4817, 0.0969, 0.6075], ["P", 0.8971, 0.9316, 0.277], ["O", 0.8211, 0.9899, 0.5038], ["Mg", 0.2559, 0.5416, 0.8501], ["O", 0.7821, 0.3412, 0.256], ["O", 0.9982, 0.373, 0.5055], ["O", 0.8314, 0.2935, 0.7887], ["O", 0.1619, 0.8253, 0.5139], ["P", 0.1718, 0.3712, 0.6069], ["O", 0.033, 0.9174, 0.2858], ["Mg", 0.3902, 0.8978, 0.7861], ["O", 0.7562, 0.553, 0.2601], ["P", 0.0876, 0.8123, 0.7464], ["O", 0.0762, 0.0123, 0.6351], ["O", 0.3236, 0.1205, 0.6689], ["O", 0.5989, 0.6366, 0.2267], ["O", 0.0707, 0.6597, 0.735], ["Mg", 0.0232, 0.6245, 0.3729], ["O", 0.8413, 0.0321, 0.4148], ["O", 0.4608, 0.7963, 0.639], ["P", 0.7668, 0.9285, 0.4525], ["O", 0.9926, 0.5852, 0.2625], ["O", 0.5392, 0.4889, 0.8247], ["O", 0.7836, 0.797, 0.4483], ["P", 0.8425, 0.696, 0.9006], ["O", 0.6751, 0.1944, 0.5238], ["P", 0.7923, 0.9259, 0.5591], ["O", 0.0397, 0.3014, 0.4246], ["P", 0.1683, 0.0312, 0.6798], ["O", 0.1432, 0.3139, 0.6574], ["O", 0.0435, 0.8932, 0.4529], ["O", 0.0806, 0.4412, 0.7444], ["O", 0.6475, 0.7209, 0.7893], ["Mg", 0.808, 0.613, 0.5554], ["Mg", 0.1644, 0.2959, 0.7241], ["P", 0.5629, 0.4083, 0.4815], ["O", 0.2961, 0.5017, 0.5936], ["O", 0.3362, 0.3855, 0.7642], ["O", 0.1224, 0.3126, 0.3317], ["P", 0.9762, 0.3769, 0.4479], ["O", 0.9726, 0.423, 0.1972], ["O", 0.4583, 0.0495, 0.8307], ["O", 0.9628, 0.7358, 0.8582], ["O", 0.4111, 0.4496, 0.3833], ["P", 0.3768, 0.3671, 0.8138], ["O", 0.7757, 0.773, 0.2948], ["O", 0.132, 0.4557, 0.2624], ["O", 0.8069, 0.2775, 0.4429], ["O", 0.2946, 0.0696, 0.4768], ["O", 0.2656, 0.0995, 0.5811], ["P", 0.4872, 0.1875, 0.848], ["O", 0.5382, 0.7148, 0.3644], ["P", 0.1408, 0.9583, 0.331], ["Mg", 0.003, 0.1451, 0.3707], ["O", 0.8944, 0.691, 0.3988], ["O", 0.2623, 0.6623, 0.7885], ["O", 0.8896, 0.0294, 0.3124], ["O", 0.5683, 0.8985, 0.7937], ["P", 0.1751, 0.6025, 0.7437], ["O", 0.6026, 0.3077, 0.4555], ["O", 0.5984, 0.5371, 0.4459], ["O", 0.1981, 0.6635, 0.2071], ["O", 0.1899, 0.9502, 0.8905], ["P", 0.5835, 0.6445, 0.8375], ["O", 0.3728, 0.5712, 0.4567], ["H", 0.4581, 0.9508, 0.2481], ["H", 0.3117, 0.8428, 0.2292], ["H", 0.8794, 0.3679, 0.2183], ["H", 0.3142, 0.0059, 0.2818], ["H", 0.1059, 0.6374, 0.8834], ["H", 0.2476, 0.7662, 0.8949], ["H", 0.7098, 0.294, 0.8248], ["H", 0.3379, 0.1, 0.9023]]}, "definitions": "The barrier for holes is the channel's valence edge less the insulator's, and that for electrons is the insulator's conduction edge less the channel's. By our own rule, the glass's valence edge passes over one filled level for every 20 anions, which in oxides usually puts it 0.2 to 0.7 eV under the highest, and with nitrogen can put it further. Its conduction edge passes over up to as many empty levels that are spread over fewer than ten atoms.", "run_times": ["r²SCAN and HSE06 on the channel in our DFT code, 2 runs (3 to 12 atoms): 8 to 30 s each on 16 vCPUs (AMD EPYC, Intel Xeon).", "melt, quench and vibrations of the glass with PET-MAD, 6 runs (112 atoms): 2,535 to 2,893 s each on 4 vCPUs (AMD EPYC).", "r²SCAN relaxation of the glass in our DFT code, with no result: 626 s on 16 vCPUs (AMD EPYC).", "r²SCAN relaxation of the glass in our DFT code, 5 runs (112 atoms): 201 to 725 s each on 16 vCPUs (AMD EPYC).", "levels of the glass in our DFT code, once with HSE06 and twice with dielectric-dependent PBE0, 5 runs (112 atoms): 288 to 422 s each on 16 vCPUs (AMD EPYC).", "melt and quench of the film with PET-MAD, 16 runs (140 atoms): 1,125 to 2,765 s each on 4 vCPUs (AMD EPYC, Intel Xeon).", "relaxation of the sheet on the film with PET-MAD and D3, 16 runs (176 atoms): 482 to 892 s each on 4 vCPUs (AMD EPYC).", "r²SCAN+rVV10 relaxation of the stack in our DFT code, 16 runs (176 atoms): 70 to 193 s each on 16 vCPUs (AMD EPYC, Intel Xeon)."]}